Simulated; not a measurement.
{"formula": "Cs2NaHoCl6", "space_group": "Fm-3m", "property": "band gap under pressure", "method": {"name": "r²SCAN+rVV10, from cells of slightly less and more volume with the shape and atoms relaxed, at 0 K", "program": "our DFT code", "known_error": "In our tests of r²SCAN on nine mostly stiff crystals without moments, the gap's dE/d ln V was on average 1.0 eV from the measured one and its dE/dP 7 meV per GPa, though a soft crystal's error per GPa can be many times that; none of those tests used our PAW files with 4f in the core."}, "notes": ["With 4f held in the core, the band edges are those of the other electrons, and the real crystal may have a 4f level between them.", "The remaining notes are on the crystal's structure and ground state.", "Ho is calculated as trivalent, with its 4f electrons held in the core, so their moment and levels are left out. Its PAW file is pslibrary's, regenerated with an added f projector that was set by agreement with VASP.", "The gap in r²SCAN+rVV10 is usually too narrow, but the 4f levels that are left out, above all Pr's and Tb's, can really lie inside a wide gap, and make the real one narrower still."], "caution": "Some of these results are doubtful; see the notes after them.", "values": {"gap_slope_with_pressure_meV_per_GPa": -18.3, "gap_slope_with_log_volume_eV": 0.46, "least_direct_gap_slope_with_log_volume_eV": 0.46, "hydrostatic_bulk_modulus_GPa": 25.0}, "structure": {"cell": {"a": 10.611}, "sites": [["Cs", "8c", 0.25, 0.25, 0.25], ["Na", "4a", 0, 0, 0], ["Ho", "4b", 0.5, 0.5, 0.5], ["Cl", "24e", 0.2548, 0, 0]], "relaxed_in": "r²SCAN+rVV10", "starting_structure": "a calculated one from the Materials Project"}, "ground_state": {"method": "r²SCAN+rVV10", "program": "our DFT code", "energy_above_hull_meV_per_atom": 0, "band_gap_eV": 5.77, "magnetic_order_without_4f_moments": "none"}, "notes_on_the_results": {"notes": ["With 2% less and more volume (steps of 0.02 in ln V), and the shape and atoms relaxed, the pressure changes by +0.53 and −0.47 GPa, which is a bulk modulus of 25.0 GPa.", "The r²SCAN+rVV10 gap changes by −10 meV when squeezed and by +9 meV when stretched, so dE/d ln V is 0.46 eV and dE/dP is −18.3 meV per GPa.", "The gap stays direct, so the least direct gap has nearly the same slope.", "A slope of under 1 eV in the volume is within the method's error, so even its sign is unsure."]}, "run_times": {"this_property": ["Our DFT code, r²SCAN+rVV10 relaxation in a fixed cell, 3 runs (10 atoms, 5×5×5 k-mesh): from 8 s (2 steps) to 9 s (3 steps) on 16 vCPUs (AMD EPYC), summing to 25 s.", "Our DFT code, r²SCAN+rVV10 single point with band energies, 3 runs (10 atoms, 3×3×3 k-mesh, bands at 8 k-points): 6 to 8 s each on 4 vCPUs (AMD EPYC), summing to 22 s.", "Together these used 8.1 vCPU-minutes."]}}